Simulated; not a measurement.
{"material": "amorphous Ta₄₁Zr₃₅Ti₂₄ oxide", "family": "optical oxide films and glasses", "design": {"base": "Ta", "second": "Zr", "second_percent": 35, "third": "Ti", "third_percent": 24, "fourth": null, "fourth_percent": 0}, "nominal_atomic_percent": {"O": 68.8, "Ta": 12.79, "Ti": 7.49, "Zr": 10.92}, "method": "One cell of this glass, which learned potentials quenched from the melt and DFT then relaxed. One cell's values scatter about the glass's. Springs kept the hot anions from pairing. So fast a quench leaves more disorder than a real glass has, and the composition may really crystallise or unmix. VASP then calculated the cells in r²SCAN+rVV10 at one k-point, without spin. A cell counts as relaxed if no force is over 0.15 eV/Å. A learned potential proposes how the ions follow a strain or a field, and directions in which it slides are pinned. That can leave one cell's modulus a fifth too high. The moduli are Voigt's averages, an upper bound. Neighbours are counted within 1.32 times the cation's usual distance to its three nearest anions, and their means are over the cations. The mean bond length averages each kind of bond's median. The formation energy is from the elements' crystals and molecules, whose runs had their own cutoff and k-meshes, with no correction. The electrons' responses are plain r²SCAN's. The spectrum is of independent electrons on a finer mesh, with the empty bands raised by HSE06's shift. Tauc's line is fitted where α is 30,000 to 200,000 per cm, and no gap is given where it ends well below the cells' lowest transitions. The index is at 633 nm, from ε∞ in a finite field, with that spectrum's dispersion.", "check_against_measurements": {"summary": "Against measurements on dense films and bulk glasses of oxides and oxynitrides, this method's mean error, and its root-mean-square error in a change, were: density 1% low and 5% (45 cases); Young's modulus 18% low and 21% (29 cases); index 1% high and 3% (34 cases); dielectric constant κ 3% low and 37% (76 cases); Tauc gap 13% low and 23% (31 cases, and 1 with no value). Over amorphous materials of all sorts, they were 1% high and 2% for 50 bond lengths, and 1% high and 13% for 53 coordination numbers. No formation energy or thermal conductivity was compared.", "properties": {"density": {"bar": "met", "least_change_taken_as_resolved": "12%"}, "Young's modulus": {"bar": "missed, with an error in a change of 21% (23% among films), against a bar of 11% and 64% for predicting no change", "least_change_taken_as_resolved": "26%"}, "refractive index": {"bar": "missed, with an error in a change of 4.1% among films, against a bar of 3.5% and 19% for predicting no change", "least_change_taken_as_resolved": "7%"}, "dielectric constant κ": {"bar": "missed, with an error in a change of 37% (45% among films), against a bar of 15% and 90% for predicting no change", "least_change_taken_as_resolved": "57%"}, "Tauc gap": {"bar": "missed, with an error in a change of 23%, against a bar of 9% and 39% for predicting no change", "least_change_taken_as_resolved": "26%"}, "mean bond length": {"bar": "missed, with an error in a change of 2.7% among films, against a bar of 2% and 22% for predicting no change", "least_change_taken_as_resolved": "4%"}, "mean coordination number": {"bar": "missed, with an error in a change of 13% (15% among films), against a bar of 10% and 69% for predicting no change", "least_change_taken_as_resolved": "17%"}}}, "known_limit": "In the comparison with measurements, five of nine films with much La or Zr had a calculated κ of 1.6 to 1.8 times the measured one, though two of LaLuO₃ had a third too little. So a rise in κ that comes from adding either may not be real.", "atoms_in_the_cell": {"O": 71, "Ta": 14, "Ti": 7, "Zr": 11}, "density_g_per_cm3": 6.288, "youngs_modulus_gpa": 102.884, "mean_coordination": 5.812, "mean_bond_length_angstrom": 2.015, "formation_energy_ev_per_atom": -3.274, "static_dielectric_constant": 19.662, "refractive_index": 2.184, "tauc_gap_ev": 4.509, "bulk_modulus_gpa": 83.955, "shear_modulus_gpa": 39.7, "electronic_dielectric_constant": 4.57, "hse06_gap_between_levels_at_gamma_ev": 4.419, "failures": [], "structure_from_the_learned_potential": {"cubic_cell_side_angstrom": 11.014, "positions_angstrom": {"O": [[8.092, 8.962, 0.737], [10.497, 9.87, 10.818], [4.397, 1.259, 2.988], [10.602, 9.819, 7.748], [9.77, 6.906, 3.046], [8.183, 5.444, 5.401], [10.265, 3.273, 5.711], [7.422, 6.555, 7.653], [5.47, 9.867, 2.759], [7.704, 8.029, 3.811], [7.422, 5.186, 2.794], [6.099, 2.507, 9.81], [6.877, 10.622, 8.316], [3.426, 2.82, 8.423], [0.166, 4.224, 0.536], [8.584, 9.014, 9.034], [9.689, 4.509, 7.796], [3.608, 5.491, 2.126], [1.624, 3.257, 2.484], [2.991, 4.35, 10.785], [6.559, 2.348, 1.75], [4.509, 8.908, 5.314], [9.056, 7.925, 6.114], [9.05, 6.253, 0.668], [1.338, 1.922, 10.594], [3.488, 1.383, 5.38], [7.356, 3.04, 7.546], [4.648, 8.924, 8.178], [6.338, 0.53, 5.206], [10.052, 9.584, 2.765], [9.919, 2.055, 8.951], [4.889, 1.143, 7.531], [4.989, 3.583, 6.208], [3.211, 9.62, 10.461], [1.661, 4.061, 4.935], [2.872, 7.015, 4.564], [10.936, 6.173, 6.306], [5.497, 9.887, 0.146], [8.718, 3.485, 10.933], [10.082, 6.989, 8.842], [0.514, 8.624, 4.97], [2.83, 5.158, 7.029], [2.841, 10.305, 6.719], [7.403, 2.747, 4.483], [8.958, 10.135, 4.991], [2.36, 0.187, 8.857], [5.977, 4.885, 0.657], [4.215, 1.21, 0.279], [3.358, 8.168, 1.618], [2.763, 9.781, 3.868], [5.728, 7.299, 1.638], [1.21, 4.456, 8.821], [1.206, 1.227, 4.153], [1.012, 6.223, 1.668], [7.58, 0.294, 0.048], [6.865, 9.005, 6.423], [2.344, 7.902, 7.172], [5.126, 6.507, 6.483], [5.428, 6.506, 4.044], [4.864, 4.059, 3.74], [7.74, 0.219, 2.708], [3.855, 6.944, 9.832], [10.075, 4.225, 3.128], [8.788, 0.991, 6.503], [1.385, 8.343, 9.409], [5.097, 4.762, 8.692], [10.131, 1.463, 0.945], [9.775, 1.691, 3.802], [6.279, 7.899, 10.024], [2.092, 0.176, 1.687], [1.25, 2.239, 7.007]], "Ta": [[2.577, 0.556, 10.935], [9.78, 8.434, 4.222], [2.066, 4.686, 1.336], [5.504, 2.952, 8.037], [10.586, 8.78, 9.29], [7.106, 9.755, 10.019], [2.344, 8.583, 5.436], [6.932, 3.328, 0.252], [9.203, 2.688, 7.385], [0.414, 2.918, 4.022], [8.261, 0.845, 4.406], [2.797, 9.254, 8.506], [4.441, 8.176, 0.126], [2.777, 1.33, 7.225]], "Ti": [[5.401, 5.321, 2.421], [2.702, 0.499, 3.408], [9.407, 6.317, 7.325], [2.936, 4.585, 8.946], [10.317, 5.545, 1.675], [10.563, 2.621, 10.723], [8.376, 4.307, 4.047]], "Zr": [[5.241, 2.234, 4.609], [5.576, 6.735, 8.46], [6.953, 7.135, 5.563], [5.327, 10.263, 6.582], [4.508, 8.297, 3.284], [9.321, 10.674, 1.25], [8.616, 9.947, 7.093], [0.791, 4.507, 6.8], [5.823, 0.386, 1.565], [7.847, 7.344, 1.855], [3.946, 5.315, 5.325]]}}, "structure_relaxed_by_dft": {"cubic_cell_side_angstrom": 10.977, "positions_angstrom": {"O": [[8.052, 8.959, 0.721], [10.5, 9.892, 10.782], [4.356, 1.249, 2.982], [10.588, 9.771, 7.721], [9.74, 6.865, 3.027], [8.167, 5.412, 5.341], [10.255, 3.279, 5.681], [7.426, 6.515, 7.627], [5.425, 9.828, 2.749], [7.679, 7.99, 3.784], [7.421, 5.137, 2.728], [6.084, 2.478, 9.799], [6.876, 10.618, 8.256], [3.41, 2.859, 8.39], [0.199, 4.215, 0.532], [8.549, 8.982, 9.007], [9.677, 4.476, 7.803], [3.59, 5.465, 2.144], [1.666, 3.193, 2.488], [3.052, 4.285, 10.769], [6.518, 2.356, 1.752], [4.476, 8.871, 5.298], [9.027, 7.887, 6.099], [9.064, 6.293, 0.625], [1.314, 1.936, 10.543], [3.478, 1.346, 5.391], [7.341, 2.994, 7.503], [4.635, 8.91, 8.182], [6.324, 0.529, 5.206], [10.005, 9.546, 2.739], [9.865, 1.984, 8.944], [4.834, 1.111, 7.567], [4.96, 3.543, 6.194], [3.176, 9.584, 10.428], [1.709, 4.072, 4.924], [2.86, 6.987, 4.534], [10.906, 6.143, 6.284], [5.462, 9.85, 0.14], [8.706, 3.532, 10.886], [10.055, 6.943, 8.843], [0.504, 8.611, 4.955], [2.858, 5.157, 7.023], [2.791, 10.254, 6.699], [7.369, 2.73, 4.456], [8.911, 10.081, 4.963], [2.316, 0.183, 8.826], [5.94, 4.893, 0.612], [4.167, 1.199, 0.284], [3.314, 8.105, 1.589], [2.739, 9.745, 3.828], [5.697, 7.272, 1.618], [1.23, 4.564, 8.846], [1.182, 1.212, 4.217], [1.051, 6.208, 1.653], [7.553, 0.323, 0.024], [6.828, 8.957, 6.407], [2.347, 7.842, 7.146], [5.121, 6.475, 6.454], [5.414, 6.47, 4.015], [4.856, 4.035, 3.72], [7.694, 0.224, 2.697], [3.81, 6.87, 9.774], [10.082, 4.218, 3.096], [8.805, 0.983, 6.451], [1.368, 8.286, 9.395], [5.129, 4.741, 8.67], [10.084, 1.503, 0.973], [9.738, 1.713, 3.76], [6.256, 7.859, 10.0], [2.024, 0.186, 1.688], [1.207, 2.274, 7.056]], "Ta": [[2.524, 0.544, 10.895], [9.737, 8.398, 4.206], [2.062, 4.625, 1.319], [5.483, 2.926, 8.024], [10.539, 8.751, 9.28], [7.063, 9.747, 9.971], [2.334, 8.565, 5.418], [6.917, 3.336, 0.254], [9.2, 2.666, 7.369], [0.424, 2.919, 4.021], [8.234, 0.851, 4.392], [2.77, 9.205, 8.471], [4.41, 8.134, 0.107], [2.747, 1.344, 7.234]], "Ti": [[5.381, 5.296, 2.385], [2.651, 0.504, 3.399], [9.385, 6.289, 7.329], [2.958, 4.671, 8.957], [10.312, 5.56, 1.656], [10.506, 2.625, 10.676], [8.369, 4.269, 4.001]], "Zr": [[5.214, 2.231, 4.588], [5.585, 6.704, 8.418], [6.934, 7.096, 5.526], [5.3, 10.24, 6.554], [4.464, 8.249, 3.262], [9.286, 10.66, 1.247], [8.592, 9.903, 7.062], [0.838, 4.509, 6.807], [5.77, 0.392, 1.563], [7.826, 7.326, 1.817], [3.911, 5.29, 5.275]]}}, "run_times": ["melt and quench on the learned potential PET-MAD-S 1.6 (with VASP's single points, to correct its pressure), 6 runs (96 to 103 atoms): 5,354 to 9,080 s each on 4 vCPUs (AMD EPYC).", "r²SCAN+rVV10 relaxation in VASP, 6 runs (96 to 103 atoms): 477 to 927 s each on 16 vCPUs (AMD EPYC, Intel Xeon).", "r²SCAN response to a field in VASP, 4 runs (96 to 103 atoms): 998 to 2,627 s each on 16 vCPUs (AMD EPYC, Intel Xeon).", "r²SCAN+rVV10 force constants in VASP, 4 runs (96 to 103 atoms): 620 to 1,228 s each on 16 vCPUs (AMD EPYC).", "r²SCAN+rVV10 elastic constants in VASP, 6 runs (96 to 103 atoms): 861 to 1,624 s each on 16 vCPUs (AMD EPYC, Intel Xeon).", "HSE06 levels in VASP, 4 runs (96 to 103 atoms): 220 to 349 s each on 16 vCPUs (AMD EPYC).", "r²SCAN optical spectrum in VASP, 4 runs (96 to 103 atoms): 847 to 1,510 s each on 16 vCPUs (AMD EPYC)."]}